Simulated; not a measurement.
{"formula": "Cu3B7O13Cl", "space_group": "F-43c", "property": "relaxed structure and formation energy", "method": {"name": "r²SCAN+U (U = 3 eV on Cu)", "program": "dft", "known_error": "On oxides, oxysalts and halides of mono- and divalent Cu in our tests, each left out of the fit of its elements' energies, it missed measured formation enthalpies by 0.02 eV per atom on average. Its competing phases and elements may have used any of our builds. Put on one zero, their energies agreed within 0.13 meV per atom in nine of ten, but about one magnetic run in fifty ended in another state."}, "notes": ["A learned potential took the relaxation's first steps, and DFT finished it. No distortion of lower symmetry was looked for, except any that an order of spins or orbitals brings, so the crystal may be unstable against one.", "The hull is built from a list of measured and predicted phases of these elements, in the same method. Most of those were relaxed by a learned potential and then loosely by DFT, which in a few left the potential's cell as it was.", "The energies of the metals with a U, and of O₂, F₂ and Cl₂, each have a shift that is fitted to measured formation enthalpies.", "A label such as B1 counts that element's sites, in the structure's order.", "In our tests on ten oxides and oxychlorides of divalent Cu, the gap in r²SCAN with a U missed measured ones by 0.4 eV on average, and was from 1.0 too narrow to 0.4 too wide.", "r²SCAN+U can choose the wrong magnetic order, or give one to a crystal that really has none."], "caution": "Some of these results are doubtful; see the notes after them.", "structure": {"cell": {"a": 11.93}, "sites": [["Cu", "24c", 0, 0.25, 0.25], ["B", "24d", 0.25, 0, 0], ["B", "32e", 0.0811, 0.0811, 0.0811], ["O", "8a", 0, 0, 0], ["O", "96h", 0.0174, 0.0994, 0.1804], ["Cl", "8b", 0.25, 0.25, 0.25]], "relaxed_in": "r²SCAN+U (U = 3 eV on Cu)", "before_relaxation": {"source": "a calculated one from the Materials Cloud three-dimensional crystals database, as copied in the data set Massive Atomic Diversity", "space_group": "F-43c", "cell": {"a": 11.919}, "sites": [["Cu", "24c", 0, 0.25, 0.25], ["B", "24d", 0.25, 0, 0], ["B", "32e", 0.081, 0.081, 0.081], ["O", "8a", 0, 0, 0], ["O", "96h", 0.0167, 0.0996, 0.1803], ["Cl", "8b", 0.25, 0.25, 0.25]]}}, "values": {"formation_energy_eV_per_atom": -2.195, "energy_above_hull_meV_per_atom": 0, "band_gap_eV": 1.99, "gap_is_direct": false, "least_direct_gap_eV": 2.02, "density_g_per_cm3": 3.99, "volume_Å3_per_atom": 8.84, "magnetic_order": "antiferromagnetic", "kind_of_order_is_decided_in_this_method": true, "net_moment_μB_per_formula_unit": 0.0, "dimensions_of_bonding": 3, "is_polar": false, "nearest_neighbours_Å": {"B–O": 1.42, "Cu–O": 1.99, "Cu–Cl": 2.98}, "neighbours": {"Cu": "4 O at 1.99 Å and 2 Cl at 2.98 Å [CuO₄Cl₂ octahedron, uneven bonds, angles 84 to 96°]", "B1": "4 O at 1.46 Å", "B2": "4 O (3 at 1.42 and 1 at 1.68 Å)", "O1": "4 B at 1.68 Å", "O2": "2 B at 1.42 and 1.46 Å (115° apart) and 1 Cu at 1.99 Å", "Cl": "6 Cu at 2.98 Å"}, "shortest_distances_of_other_pairs_Å": {"Cu–B": 2.98}, "lowest_mixture_of_other_formulas": [{"formula": "CuB2O4", "space_group": "I-42d", "share_of_atoms": 0.729, "formation_energy_eV_per_atom": -2.182, "structure_is_from": "the Materials Project"}, {"formula": "B2O3", "space_group": "P3_121", "share_of_atoms": 0.208, "formation_energy_eV_per_atom": -2.632, "structure_is_from": "the Materials Project"}, {"formula": "CuCl2", "space_group": "C2/m", "share_of_atoms": 0.062, "formation_energy_eV_per_atom": -0.75, "structure_is_from": "the Materials Project"}], "energy_above_that_mixture_meV_per_atom": -9}, "notes_on_the_results": {"notes": ["Through its 4 O and 2 Cl, Cu shares corners with 10 Cu (Cu–Cl–Cu 90 to 180°) and 8 B. Through its 4 O, B1 shares corners with 4 Cu and 4 B (B–O–B 115°). Through its 4 O, B2 shares corners with 3 Cu and 6 B (B–O–B 109 to 115°).", "The formation energy is relative to Cu's fitted energy, α-rhombohedral B, O₂'s fitted energy and Cl₂'s fitted energy.", "Another structure of this formula, one built by analogy with a form of Zn₃B₇O₁₃Cl, in space group R3c, lies 4 meV per atom below the crystal, which counts as a tie, and has nearly the same volume.", "In rougher runs, whose k-points may differ, another magnetic order lies only 1.8 meV per Cu above the one that is given, and has a gap in r²SCAN+U that is about 0.4 eV narrower.", "Occupations of the d shells' natural orbitals, out of 1 for each spin, with U = 3 eV on Cu: Cu, majority 1.00 × 3, 0.99 × 2 and minority 1.00 × 3, 0.99, 0.26.", "The electrons with a U may settle in several states, and this is the lowest that a search found in this cell.", "The band gap is indirect, from Γ to X. The least direct gap lies at Γ."]}, "run_times": {"relaxation_and_ground_state": ["The learned potential PET-MAD, first guess at the structure, which DFT may not use (48 atoms): 13 s on 4 vCPUs (AMD EPYC).", "r²SCAN+U single point, 5 runs (48 atoms): from 9 s (3×3×3 k-mesh, light settings) to 28 s (3×3×3 k-mesh, spin-polarised) on 4 vCPUs (AMD EPYC), summing to 1.8 min.", "r²SCAN+U single point, 11 runs (spin-polarised, light settings): from 9 s (48 atoms, 16 k-points) to 37 s (96 atoms, 16 k-points) on 16 vCPUs (AMD EPYC), summing to 3.5 min.", "r²SCAN+U search for the lowest filling of the orbitals, 2 runs (48 atoms, 2×2×2 k-mesh, spin-polarised, light settings): 21 to 29 s each on 4 vCPUs (AMD EPYC).", "r²SCAN+U relaxation, 4 runs (48 atoms, spin-polarised): from 21 s (3×3×3 k-mesh, 7 steps) to 92 s (5×5×5 k-mesh, 2 steps) on 16 vCPUs (AMD EPYC), summing to 3.2 min.", "r²SCAN+U single point with band energies, 2 runs (48 atoms, 5×5×5 k-mesh, spin-polarised): 68 s (bands at 26 k-points) and 72 s (bands at 43 k-points) on 16 vCPUs (AMD EPYC).", "Together these used 2.6 vCPU-hours."]}}